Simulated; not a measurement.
{"formula": "Ni3Pt", "space_group": "Cmmm", "property": "orbital make-up of the electronic states", "method": {"name": "r²SCAN, with Löwdin's projections of the states", "program": "our DFT code", "known_error": "In our tests on 61 crystals, our DFT code and VASP agreed within 0.05 eV on a centre and 1 point on a share nine times in ten, but another choice of orbitals often changes a share by 10 to 60% of itself, and typically moves a centre by 0.1 eV, or by 0.3 for an early metal's d and 0.7 for a metal's p."}, "notes": ["Our DFT code projects the states on free atoms' orbitals, made orthogonal by Löwdin's method, and our own script averages over energy, so counts and shares are approximate.", "A shell's centre is the mean energy of the middle 80% of its filled states, over all its element's atoms, and its marks are the means around their 10% and 90% points. Its count includes its share of the bonds, so a formally empty shell has one too.", "Energies are from the Fermi level, and states are counted down to −12 eV. A shell may have gaps between its marks, so its centre is a mean and needn't be a level. Weight in a distant band can pull a mark far out, and the centre too.", "Densities of states are of both spins, and are converged to about 5%, except beside narrow peaks and in dips. Those at the Fermi level are averaged over about 0.1 eV, so beside a steep edge they take in its tail.", "The rest of the states lies in shells that aren't named, such as most elements' outer s, or in no orbital, as between the atoms. Most metals' empty p shells aren't projected on, so their neighbours' counts and shares take in part of that weight.", "These states are calculated without spin–orbit coupling, which would split Pt 5d.", "The remaining notes are on the crystal's structure and ground state.", "r²SCAN can give a metal moments that are too large, or that the real one lacks, and can choose the wrong order."], "structure": {"cell": {"a": 5.127, "b": 10.31, "c": 3.597}, "sites": [["Ni", "4e", 0.25, 0.25, 0], ["Ni", "4g", 0.2366, 0, 0], ["Ni", "4j", 0, 0.1214, 0.5], ["Pt", "4j", 0, 0.3711, 0.5]], "relaxed_in": "r²SCAN", "starting_structure": "a calculated one from the Alexandria database"}, "values": {"filled_shells": {"Ni 3d": {"electrons_per_atom": 8.8, "centre_eV": -2.24, "lower_mark_eV": -4.4, "upper_mark_eV": -0.7}, "Pt 5d": {"electrons_per_atom": 9.0, "centre_eV": -3.97, "lower_mark_eV": -6.0, "upper_mark_eV": -1.1}}, "states_at_the_fermi_level_per_eV_per_atom": 1.22, "mean_states_per_eV_per_atom_in_ranges_from_the_fermi_level": {"−1.5 to 0 eV": 1.67, "−0.3 to 0 eV": 1.03, "0 to 0.3 eV": 1.29, "0 to 1.5 eV": 0.66}, "shares_at_the_fermi_level_percent": {"Ni 3d": 83, "Pt 5d": 10, "the rest": 7}, "states_at_the_fermi_level_per_eV_per_atom_of_its_element": {"Ni 3d": 1.35, "Pt 5d": 0.5}}, "ground_state": {"method": "r²SCAN", "program": "our DFT code", "energy_above_hull_meV_per_atom": 13, "magnetic_order": "ferromagnetic"}, "notes_on_the_results": {"notes": ["Within 1.5 eV of the Fermi level the density of states, per eV and atom and averaged over about 0.1 eV, is highest (2.68) at −1.30 eV. Within 1.5 eV of the Fermi level it is lowest (0.28) at the upper end of that range.", "The remaining notes are on the crystal's structure and ground state.", "The crystal lies 13 meV per atom above another structure of this formula, one from the Materials Project in space group Pm-3m."]}, "run_times": {"this_property": ["Our DFT code, r²SCAN single point with density of states (8 atoms, 640 k-points, 3,528-point k-mesh for the density of states, spin-polarised): 56 s on 16 vCPUs (AMD EPYC)."]}}